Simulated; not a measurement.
{"formula": "La4Bi2SbSe", "space_group": "P2/m", "property": "plasma frequency and Fermi velocity", "method": {"name": "r²SCAN+rVV10", "program": "The DFT code and BoltzTraP2 26.3.1", "known_error": "In our tests on 28 metals, its plasma frequencies missed the measured ones by 13% in the median and were mostly too high, most of all in the magnets Fe and FeSn, at 1.7 and 2.6 times the measured."}, "notes": ["BoltzTraP2 interpolated the bands from 562 irreducible k-points. The sums over the Fermi surface are at 300 K, without spin–orbit coupling. The plasma frequency is Drude's, unscreened. All electrons are taken to have one mean free path λ, which isn't calculated. Correlations that make electrons heavier are left out."], "values": {"plasma_frequency_eV": 3.05, "rms_fermi_velocity_1e5_m_per_s": 6.29, "resistivity_times_mean_free_path_1e-16_ohm_m2": 33.4, "lowest_plasma_frequency_eV": 3.0, "highest_plasma_frequency_eV": 3.09, "resistivity_times_mean_free_path_along_best_axis_1e-16_ohm_m2": 32.5, "resistivity_times_mean_free_path_along_worst_axis_1e-16_ohm_m2": 34.1}, "structure": {"cell": {"a": 7.921, "b": 4.582, "c": 7.922, "beta": 109.5}, "sites": [["La", "2m", 0.251, 0, 0.7428], ["La", "2n", 0.2555, 0.5, 0.2587], ["Bi", "1a", 0, 0, 0], ["Bi", "1e", 0.5, 0.5, 0], ["Sb", "1f", 0, 0.5, 0.5], ["Se", "1g", 0.5, 0, 0.5]], "relaxed_in": "r²SCAN+rVV10", "starting_structure": "a calculated one from the Alexandria database"}, "ground_state": {"method": "r²SCAN+rVV10", "program": "dft", "energy_above_hull_meV_per_atom": 10, "magnetic_order": "none"}, "notes_on_the_results": {"notes": ["The plasma frequency is 3.09 eV along b, 3.04 at 5° from [10−1] and 3.00 at 5° from [101], with a root mean square of 3.05. On their own k-mesh, these sums have 0.30 states per eV and atom at the Fermi level.", "The resistivity times λ is 32.5 × 10⁻¹⁶ Ω m² along b, 33.8 at 17° from the normal to the bc plane and 34.1 at 17° from c, with a harmonic mean of 33.4."]}, "run_times": {"this_property": ["r²SCAN+rVV10 single point with band energies, 5 runs (8 atoms, 168 k-points): from 12 s (bands at 78 k-points) to 28 s (bands at 320 k-points) on 16 vCPUs (AMD EPYC), summing to 1.8 min.", "BoltzTraP2, band interpolation and Boltzmann transport, 3 runs (8 atoms): from 3 s (2 bands, 78 irreducible k-points) to 3 s (3 bands, 562 irreducible k-points) on 4 vCPUs (AMD EPYC), summing to 9 s.", "Together these used 29 vCPU-minutes."]}}